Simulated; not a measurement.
{"formula": "Ca2UH8", "space_group": "Immm", "property": "refractive index and optical absorption", "method": {"name": "r²SCAN by independent particles, moved to HSE06's gap, without excitons, local fields, phonons or spin–orbit coupling", "program": "dft", "known_error": "We have no test on magnets, and in our tests on 54 other crystals with direct gaps over 1.2 eV, it missed the refractive index measured below the gap by 3% on average."}, "notes": ["Spin–orbit coupling, which is left out, splits a partly filled f shell, and may change the gap and this spectrum markedly.", "The onsets share the error of HSE06's gap. We have no test on such magnets, and in our tests on four magnetic dioxides of actinides HSE06 missed the measured gap by 0.3 eV on average.", "The remaining notes are on the crystal's structure and ground state.", "A partly filled 5f shell has several states in r²SCAN, and a calculation can end in one that is up to 0.1 eV per atom above the lowest, with another gap and another ranking of the magnetic orders.", "The ground state's moments on uranium are the spins alone, without the orbital moments that spin–orbit coupling brings. The real moments on uranium, and their order, may be quite different, or they may vanish.", "r²SCAN puts the filled 5f levels of uranium too high and the empty ones too low, so the real gap may be much wider than r²SCAN's.", "With spin–orbit coupling a gap in r²SCAN is usually too narrow, so it needn't be nearer the real one than the gap without.", "r²SCAN can choose the wrong magnetic order, or give one to a crystal that really has none."], "caution": "Some of these results are doubtful; see the notes after them.", "structure": {"cell": {"a": 3.569, "b": 5.565, "c": 11.068}, "sites": [["Ca", "4i", 0, 0, 0.3218], ["U", "2a", 0, 0, 0], ["H", "4h", 0, 0.2344, 0.5], ["H", "4j", 0.5, 0, 0.1368], ["H", "8l", 0, 0.2585, 0.152]], "relaxed_in": "r²SCAN", "starting_structure": "a calculated one from the Alexandria database"}, "values": {"refractive_index_at_long_wavelengths": 2.24, "electronic_permittivity": 5.02, "refractive_index_at_589_nm": 2.37, "refractive_index_at_589_nm_by_polarisation": {"along a": 2.51, "along b": 2.32, "along c": 2.27}, "birefringence_at_long_wavelengths": 0.15, "birefringence_at_589_nm": 0.24, "abbe_number": null, "onset_of_direct_absorption_at_1_per_μm_eV": 2.37, "onset_above_band_gap_eV": 0.11, "onset_of_direct_absorption_at_10_per_μm_eV": 3.92, "direct_absorption_at_589_nm_per_μm": 0, "efficiency_of_an_ideal_solar_cell_0.5_μm_thick_by_direct_absorption_percent": 11.0}, "ground_state": {"method": "r²SCAN", "program": "dft", "energy_above_hull_meV_per_atom": 0, "magnetic_order": "antiferromagnetic"}, "notes_on_the_results": {"notes": ["Every transition is moved up by 1.50 eV, which makes the least direct gap 2.28 eV, as in HSE06. The band gap in HSE06 is 2.25 eV, and without phonons nothing is absorbed between the two.", "The transition across r²SCAN's least direct gap is forbidden or nearly so: its Kane energy 2|p|²/m is under 0.01 eV. No transition at that point up to 3.0 eV higher has a mean Kane energy of 1 eV.", "Some polarisation reaches 1 per μm at 2.36 eV, and at 2.93 eV all of them do, a spread of 0.57 eV. By axis, it is first reached at 2.36 eV along a, 2.80 eV along b and 2.75 eV along c. In between, the strongest absorption falls back to 0.97 per μm, at 2.72 eV.", "Up to 9 eV, the mean ε₂, smoothed by 0.1 eV, has peaks of 0.51 at 2.6 eV, 4.0 at 4.8 eV and 6.7 at 7.1 eV.", "The mean index rises by 0.1368 from 656 to 486 nm, for an Abbe number of 10.0, which doesn't count, since the crystal absorbs at or near those wavelengths.", "Sunlight (AM1.5G) offers 9.7 mA/cm² above the band gap of 2.25 eV, of which a film 500 nm thick on a mirror, with no reflection at its front, absorbs 6.1. With only the radiative loss of a perfect absorber with that gap, a film's efficiency would be 11.0%. That is as uncertain as the absorption near the edge.", "The shift exceeds the gap that it corrects, so the strength of the absorption near the edge is uncertain. Where that absorption is strong, the index is uncertain too, even at long wavelengths. In a magnet one shift for all transitions is crude, and those within an ion's own shell, which colour many such crystals, are missing. Its magnetic order, with its orbitals, has less symmetry than the given structure, and so adds to any difference between polarisations. Domains, or warmth, would average that part out. With uranium, spin–orbit coupling could lower the edge by anything from almost nothing to about 1.2 eV, and no value from this spectrum is corrected for that. If p, d or f levels of uranium form a band edge, spin–orbit coupling mixes them, which can brighten a weak or forbidden transition, though not one that parity forbids, and can shrink the spread between polarisations. r²SCAN misplaces the f levels of uranium, so the transitions from or to them are unreliable.", "The order of its spins splits polarisations that the given structure makes alike, so the spread of the onsets is unsure, and the birefringence may owe something to that order.", "The remaining notes are on the crystal's structure and ground state.", "In its magnetic order, a distortion shifts atoms by up to 0.03 Å, which is averaged out in the structure that is given."]}, "run_times": {"this_property": ["HSE06 single point with band energies, 2 runs (44 atoms, 18 k-points, bands at 7 k-points, spin-polarised): 14 to 15 min each on 16 vCPUs (AMD EPYC).", "PBEsol+U single point, 2 runs (44 atoms, 8 k-points, spin-polarised): 21 to 28 s each on 4 vCPUs (AMD EPYC).", "PBEsol+U single point (44 atoms, 8 k-points, spin-polarised): 44 s on 16 vCPUs (AMD EPYC).", "PBEsol+U search for the lowest filling of the orbitals (44 atoms, 8 k-points, spin-polarised, light settings): 5.3 min on 4 vCPUs (AMD EPYC).", "r²SCAN single point with independent-particle optics, 2 runs (44 atoms, 144 k-points, spin-polarised): 2.7 min (1 k-point for the optics, 141 empty bands) and 57 min (195 empty bands, k·p interpolation between the k-points) on 16 vCPUs (AMD EPYC).", "Together these used 24 vCPU-hours."]}}